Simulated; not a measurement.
{"formula": "ZnSO4·7H2O", "space_group": "P2_12_12_1", "property": "the elastic constants, and the bulk, shear and Young's moduli", "method": {"name": "small strains, starting from the crystal as relaxed in r²SCAN+D4", "program": "our DFT code", "run_in": "r²SCAN+D4", "as_run": ["Our DFT code strained the relaxed crystal, in r²SCAN+D4."], "in_general": "The cell is strained slightly along each independent direction, its atoms are relaxed, and the elastic constants are read from the stresses, in the ground state's own method and magnetic order. The moduli are Hill's means for a dense polycrystal at 0 K. They say how a perfect crystal gives at first, and nothing of when it yields or breaks. Our DFT code, VASP or ABINIT gives the forces and stresses, and our own scripts fit the constants to them. Outside our DFT code they also relax the atoms, and they correct VASP's stress for its cutoff.", "caveats": ["The moduli of chains, molecules or separate atoms can depend strongly on how dispersion forces are treated. In our tests on seven such crystals, rVV10 multiplied r²SCAN's bulk modulus by 1.0 to 2.1, most in a noble gas and least in those with hydrogen bonds."]}, "notes": ["Our DFT code strained the relaxed crystal, in r²SCAN+D4.", "The moduli of chains, molecules or separate atoms can depend strongly on how dispersion forces are treated. In our tests on seven such crystals, rVV10 multiplied r²SCAN's bulk modulus by 1.0 to 2.1, most in a noble gas and least in those with hydrogen bonds."], "structure": {"cell": {"a": 6.674, "b": 11.751, "c": 11.892}, "sites": [["Zn", "4a", 0.0405, 0.0826, 0.3962], ["H", "4a", -0.0107, 0.518, 0.3654], ["H", "4a", 0.0155, 0.8964, 0.5259], ["H", "4a", 0.024, 0.6369, 0.8865], ["H", "4a", 0.0518, 0.5675, 0.4819], ["H", "4a", 0.1037, 0.2685, 0.2795], ["H", "4a", 0.1304, 0.7664, 0.1965], ["H", "4a", 0.0907, 0.9048, -0.0024], ["H", "4a", 0.2246, 0.5817, 0.9372], ["H", "4a", 0.1635, 0.7792, 0.9661], ["H", "4a", 0.1985, 0.879, 0.4456], ["H", "4a", 0.1872, 0.421, 0.7242], ["H", "4a", 0.1978, 0.9193, 0.7239], ["H", "4a", 0.2436, 0.5444, 0.6806], ["H", "4a", 0.253, 0.9535, 0.2471], ["S", "4a", 0.0036, 0.2226, 0.8237], ["O", "4a", 0.0007, 0.2444, 0.3334], ["O", "4a", 0.0178, 0.3489, 0.8246], ["O", "4a", 0.0667, 0.501, 0.4334], ["O", "4a", 0.0701, 0.1763, 0.9324], ["O", "4a", 0.0691, 0.9185, 0.4529], ["O", "4a", 0.1074, 0.6304, 0.9539], ["O", "4a", 0.1351, 0.1777, 0.7315], ["O", "4a", 0.2046, 0.6873, 0.6989], ["O", "4a", 0.1912, 0.0296, 0.2444], ["O", "4a", 0.1897, 0.8602, 0.9553], ["O", "4a", 0.2378, 0.5374, 0.1671]], "relaxed_in": "r²SCAN+D4", "starting_structure": "a measured one from the Crystallography Open Database"}, "values": {"bulk_modulus_in_GPa": 29, "shear_modulus_in_GPa": 11, "Young's_modulus_in_GPa": 30}, "notes_on_the_results": {"notes": ["Elastic constants in GPa (atoms relaxed under strains of about 1%, x along a and y in the plane of a and b): C₁₁ = 40.9, C₁₂ = 24.3, C₁₃ = 23.7, C₂₂ = 43.9, C₂₃ = 22.0, C₃₃ = 36.7, C₄₄ = 12.0, C₅₅ = 11.0, C₆₆ = 19.6.", "A polycrystal, by Hill's mean: bulk modulus 28.9 GPa, shear modulus 11.4 GPa, Young's modulus 30.2 GPa, Poisson's ratio 0.33.", "A scan of these strained cells with the program dftd4 found no sharp step in D4."]}, "run_times": {"this_calculation": ["Our DFT code, r²SCAN+D4 relaxation in a fixed cell for the elastic constants, 7 runs (108 atoms, 24 k-points): from 37 s (2 steps) to 2.7 min (6 steps) on 16 vCPUs, summing to 11 min.", "dftd4, D4 dispersion coefficients under strain (108 atoms): 7 s on 4 vCPUs (Intel Xeon).", "Together these used 2.9 vCPU-hours."]}}